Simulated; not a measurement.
{"fragment": "[CH3][N]1[Si]2[N]([CH3])[C]12[CH3]", "formula": "SiC4H9N2", "face": "Ni(111)", "about": "Part of a network of reactions for the thermal atomic layer deposition of Ni on itself. The slab was cut from the crystal at rev-vdW-DF2's lattice (a = 3.497 Å), and is 6.1 Å thick, with its lowest 50% of atoms held. It's a magnet in rev-vdW-DF2, with up to 0.7 μB on an atom, and the learned potentials that proposed its structures take no spin. In rev-vdW-DF2's tests of this slab with Cl, CO and an adatom, a finer k-mesh than the energies' moved an energy of adsorption by up to 0.01 eV (0.8%), a wider cell (where the site was the same) by 0.007 eV (0.4%), and more held layers by 0.01 eV (0.6%), where the percentages are of those energies' mean size. r²SCAN+rVV10 makes the clean slab a stronger magnet than rev-vdW-DF2 does (0.81 μB an atom against 0.65), and can stand apart on it: counted from CH₄ and H₂, it puts a C atom 0.48 eV higher, against at most 0.13 on the pure metals without spin.", "method": "Plane-wave PAW DFT. rev-vdW-DF2 made the structures and vibrations, from starts that learned potentials proposed, and r²SCAN+rVV10, optB88-vdW and RPBE are single points on those structures. optB88-vdW is close kin to rev-vdW-DF2, so their agreement shows little, and RPBE has no dispersion, so it binds large fragments too weakly. A star marks what is adsorbed. Each fragment is alone in its cell on a clean face, where a film that grows is crowded and rough. Energies are electronic, with no zero-point energy unless they say so. The slab is Ni64, with its lowest 32 atoms held, in a cell of 0.85 nm² by 25 Å, with a dipole correction. Its k-mesh is 2×2 shifted for structures and 3×3 shifted for energies, which are extrapolated from a Gaussian smearing of 0.2 eV. Each energy had a search for lower electronic states. rev-vdW-DF2's also tested for a magnet, and the other methods have spin only where it found one. Free molecules and solids were relaxed in rev-vdW-DF2 too, in cells and meshes of their own, and each method has one cutoff for them and the slab. Atoms count as bonded within 1.22 times the sum of their covalent radii plus 0.1 Å, and hollows of different stacking aren't told apart. Wavenumbers are with the slab held still, so by the reduced mass the stretch of a bond to one of its atoms is too low, by up to about half where that atom is much the lighter.", "search": "The learned potential PET-MAD relaxed 112 starts, which were made by docking it at random sites. It then tried 96 changes to the lowest. Another learned potential relaxed 144 more starts. DFT relaxed 5 of the proposed structures.", "known_errors": ["Against 9 binding energies of H, O and small molecules on Ru, Rh and Ir, derived from measurements, the mean absolute error was 0.33 eV (29% of the mean size) in rev-vdW-DF2, 0.49 (43%) in r²SCAN+rVV10, 0.33 (29%) in optB88-vdW and 0.29 (25%) in RPBE. In rev-vdW-DF2, all of them were too strong. RPBE's error is mostly that of NH₃ and two alkanes, which it binds too weakly or not at all. In rev-vdW-DF2, 7 differences between them of over 0.2 eV (0.61 on average) were 25% off, and 100% had the right sign. So rev-vdW-DF2 missed our pass mark (0.2 eV and 25%, with differences under 50% off and 85% right in sign). Trends between faces are barely tested. No measured case had a halogen, a precursor or a large ligand, or was on Mo or a compound.", "A random 75 early fragments were searched again, about three times as hard and from another seed. In rev-vdW-DF2 that found a state over 0.1 eV lower (3% of a mean formation energy) in 6 of them, by at most 0.8 eV. The larger ones among them had had about 50 to 65 starts on PET-MAD, where later ones have 112."], "first_starts_that_became_something_else_on_PET-MAD": {"SiN(C(CH3)(NCH3))(CH3)*": 15, "cyclo[C(CH3)N(CH3)SiN(CH3)]*": 13}, "formation_energy_eV": {"reaction": "4 CH4(g) + 2 NH3(g) + SiH4(g) → [CH3][N]1[Si]2[N]([CH3])[C]12[CH3]* + 8.5 H2(g)", "rev-vdW-DF2": 1.99, "r²SCAN+rVV10": 2.67, "optB88-vdW": 1.97, "RPBE": 3.93, "range": "1.96 eV, 74% of their mean size (0.70 eV without RPBE)", "signs": "agree"}, "in_rev-vdW-DF2": {"bonded": "Si to 3 Ni", "bonds_to_the_slab_Å": {"Si6–Ni(s)": [2.19, 2.19, 2.32]}, "own_bonds_Å": {"C1–N5": 1.44, "N5–Si6": 1.86, "Si6–N7": 1.87, "N7–C8": 1.44, "N5–C12": 1.34, "Si6–C12": 2.33, "N7–C12": 1.33, "C12–C13": 1.49}, "bader_charge_e": 0.74, "bader_charges_e": {"C1": 0.36, "N5": -1.4, "Si6": 1.55, "N7": -1.4, "C8": 0.36, "C12": 1.0, "C13": 0.02}, "work_function_eV": {"clean": 5.33, "with_it": 2.99}, "d_band_centre_of_the_bonded_atoms_when_clean_eV": -1.46, "moment_of_the_cell_μB": {"clean": 41.45, "with_it": 40.04}, "largest_move_of_a_slab_atom_Å": 0.06, "wavenumbers_cm-1": "34 42 50 55 58 84 98 117 148 154 157 247 249 267 304 550 554 584 591 792 912 1008 1060 1088 1109 1127 1133 1269 1351 1381 1397 1418 1421 1427 1434 1436 1438 1509 1539 2896 2900 2951 2956 2956 2966 2973 3003 3053", "structure_Å": "C1 0.00 0.00 3.61; H2 0.51 -0.32 2.69; H3 -0.19 -0.90 4.23; H4 0.68 0.68 4.16; N5 -1.22 0.66 3.24; Si6 -2.15 1.16 1.71; N7 -3.09 1.70 3.23; C8 -4.31 2.40 3.56; H9 -4.84 2.62 2.62; H10 -4.97 1.79 4.19; H11 -4.11 3.36 4.06; C12 -2.15 1.20 4.04; C13 -2.12 1.24 5.52; H14 -3.04 1.67 5.93; H15 -1.26 1.84 5.86; H16 -1.98 0.22 5.92; Ni(s) -2.03 2.57 0.03; Ni(s) -0.80 0.37 0.00; Ni(s) -3.32 0.34 0.04"}, "run_times": ["a search for a fragment's poses with the learned potential PET-MAD (80 atoms): 943 s on 16 vCPUs (AMD EPYC).", "relaxations with a learned potential, and not DFT (80 atoms): 17 s on one shared H100.", "rev-vdW-DF2 relaxation of a slab, 6 runs (64 to 80 atoms): 78 to 956 s each on 16 vCPUs (AMD EPYC, Intel Xeon).", "rev-vdW-DF2 single point on a slab, with a search for lower electronic states, 3 runs (64 to 80 atoms): 123 to 354 s each on 16 vCPUs (AMD EPYC, Intel Xeon).", "r²SCAN+rVV10 single point on a slab, with a search for lower electronic states, 2 runs (64 to 80 atoms): 540 to 859 s each on 16 vCPUs (AMD EPYC).", "optB88-vdW single point on a slab, with a search for lower electronic states, 2 runs (64 to 80 atoms): 279 to 463 s each on 16 vCPUs (Intel Xeon).", "RPBE single point on a slab, with a search for lower electronic states, 2 runs (64 to 80 atoms): 151 to 187 s each on 16 vCPUs (AMD EPYC, Intel Xeon).", "rev-vdW-DF2 force constants of an adsorbate by finite differences in the DFT code, 3 runs (80 atoms): 573 to 1,620 s each on 16 vCPUs (AMD EPYC, Intel Xeon)."]}